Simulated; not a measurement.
{"formula": "Pt(NH3)4Cl2", "space_group": "I4/mmm", "property": "spin–orbit splittings at the band edges", "method": {"name": "r²SCAN with spin–orbit coupling", "program": "dft", "known_error": "In our tests on 11 semiconductors with no atom heavier than tellurium, r²SCAN's split-off energies were typically 5% under the measured ones (in Carrier and Wei, arXiv:cond-mat/0403409), while its gaps are usually too narrow, and its spin splittings have had only one test against measurement (Sakano et al., arXiv:1205.3005)."}, "notes": ["The bands, and so the gap, were made self-consistent with spin–orbit coupling, with no atom moved.", "The crystal has an inversion, which with time reversal keeps every level twofold, so no band's spins are split.", "Coordinates of k are in the reciprocal axes of the conventional cell.", "The remaining notes are on the crystal's structure and ground state.", "In a crystal of molecules, the gap in r²SCAN+rVV10 was typically 35 to 45% narrower than by G₀W₀ in our tests.", "With spin–orbit coupling a gap in r²SCAN+rVV10 is usually too narrow, so it needn't be nearer the real one than the gap without."], "structure": {"cell": {"a": 10.007, "c": 8.393}, "sites": [["Pt", "4e", 0, 0, 0.2011], ["N", "16n", 0, 0.2048, 0.2069], ["H", "16n", 0, 0.2337, 0.3234], ["H", "32o", 0.0833, 0.2434, 0.1529], ["Cl", "8h", 0.2744, 0.2744, 0]], "relaxed_in": "r²SCAN+rVV10", "starting_structure": "a calculated one from the Open Quantum Materials Database"}, "values": {"r²SCAN_gap_without_the_coupling_eV": 3.4, "r²SCAN_gap_with_the_coupling_eV": 3.21, "valence_top_at": "zone-boundary point k = (0.5, 0.5, 0)", "conduction_bottom_at": "Γ", "valence_spin_splitting_meV": 0, "valence_spin_splitting_coefficient_α_eV_Å": 0, "conduction_spin_splitting_meV": 0, "conduction_spin_splitting_coefficient_α_eV_Å": 0}, "ground_state": {"method": "r²SCAN+rVV10", "program": "dft", "energy_above_hull_meV_per_atom": 7, "magnetic_order": "none"}, "notes_on_the_results": {"notes": ["Without the coupling, neither edge is a threefold level that lies clear of the other bands, so no split-off energy is given."]}, "run_times": {"this_property": ["r²SCAN single point (38 atoms, 3×3×3 k-mesh): 12 s on 4 vCPUs (Intel Xeon).", "r²SCAN single point (38 atoms, 5×5×5 k-mesh): 10 s on 16 vCPUs (Intel Xeon).", "r²SCAN single point with band energies, 2 runs (38 atoms, 3×3×3 k-mesh): 5 s (bands at 26 k-points) and 7 s (bands at 38 k-points) on 16 vCPUs (Intel Xeon).", "r²SCAN+SOC single point with band energies (38 atoms, 3×3×3 k-mesh, with a search for the band edges over many further k-points): 14 s on 16 vCPUs (Intel Xeon).", "Together these used 10 vCPU-minutes."]}}